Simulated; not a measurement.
{"material": "amorphous Ta₆₃La₃₇ oxide", "family": "amorphous high-κ oxides", "design": {"base": "Ta", "second": "La", "second_percent": 37, "third": null, "third_percent": 0, "fourth": null, "fourth_percent": 0, "nitrogen": 0}, "nominal_atomic_percent": {"La": 11.82, "O": 68.05, "Ta": 20.13}, "method": "One cell of this glass, which learned potentials quenched from the melt and DFT then relaxed. One cell's values scatter about the glass's. Springs kept the hot anions from pairing. So fast a quench leaves more disorder than a real glass has, and the composition may really crystallise or unmix. VASP then calculated the cells in r²SCAN+rVV10 at one k-point, without spin. A cell counts as relaxed if no force is over 0.15 eV/Å. A learned potential proposes how the ions follow a strain or a field, and directions in which it slides are pinned. That can leave one cell's modulus a fifth too high. The moduli are Voigt's averages, an upper bound. Neighbours are counted within 1.32 times the cation's usual distance to its three nearest anions, and their means are over the cations. The mean bond length averages each kind of bond's median. The formation energy is from the elements' crystals and molecules, whose runs had their own cutoff and k-meshes, with no correction. The electrons' responses are plain r²SCAN's. The spectrum is of independent electrons on a finer mesh, with the empty bands raised by HSE06's shift. Tauc's line is fitted where α is 30,000 to 200,000 per cm, and no gap is given where it ends well below the cells' lowest transitions. The index is at 633 nm, from ε∞ in a finite field, with that spectrum's dispersion.", "check_against_measurements": {"summary": "Against measurements on dense films and bulk glasses of oxides and oxynitrides, this method's mean error, and its root-mean-square error in a change, were: density 1% low and 5% (45 cases); Young's modulus 18% low and 21% (29 cases); index 1% high and 3% (34 cases); dielectric constant κ 3% low and 37% (76 cases); Tauc gap 13% low and 23% (31 cases, and 1 with no value). Over amorphous materials of all sorts, they were 1% high and 2% for 50 bond lengths, and 1% high and 13% for 53 coordination numbers. No formation energy or thermal conductivity was compared.", "properties": {"density": {"bar": "met", "least_change_taken_as_resolved": "12%"}, "Young's modulus": {"bar": "missed, with an error in a change of 21% (23% among films), against a bar of 11% and 64% for predicting no change", "least_change_taken_as_resolved": "26%"}, "refractive index": {"bar": "missed, with an error in a change of 4.1% among films, against a bar of 3.5% and 19% for predicting no change", "least_change_taken_as_resolved": "7%"}, "dielectric constant κ": {"bar": "missed, with an error in a change of 37% (45% among films), against a bar of 15% and 90% for predicting no change", "least_change_taken_as_resolved": "57%"}, "Tauc gap": {"bar": "missed, with an error in a change of 23%, against a bar of 9% and 39% for predicting no change", "least_change_taken_as_resolved": "26%"}, "mean bond length": {"bar": "missed, with an error in a change of 2.7% among films, against a bar of 2% and 22% for predicting no change", "least_change_taken_as_resolved": "4%"}, "mean coordination number": {"bar": "missed, with an error in a change of 13% (15% among films), against a bar of 10% and 69% for predicting no change", "least_change_taken_as_resolved": "17%"}}}, "known_limit": "In the comparison with measurements, five of nine films with much La or Zr had a calculated κ of 1.6 to 1.8 times the measured one, though two of LaLuO₃ had a third too little. So a rise in κ that comes from adding either may not be real.", "atoms_in_the_cell": {"La": 11, "O": 69, "Ta": 21}, "density_g_per_cm3": 7.357, "youngs_modulus_gpa": 84.606, "mean_coordination": 6.438, "mean_bond_length_angstrom": 2.188, "formation_energy_ev_per_atom": -3.329, "bulk_modulus_gpa": 71.956, "shear_modulus_gpa": 32.44, "failures": [], "structure_from_the_learned_potential": {"cubic_cell_side_angstrom": 11.414, "positions_angstrom": {"La": [[9.275, 11.107, 0.857], [2.384, 6.331, 4.096], [8.355, 6.095, 10.163], [2.155, 2.444, 5.283], [2.615, 2.918, 1.497], [10.484, 11.228, 7.77], [2.549, 6.562, 10.575], [11.406, 9.226, 3.253], [6.541, 9.542, 8.235], [4.089, 9.655, 4.978], [8.116, 9.54, 4.786]], "O": [[5.144, 2.827, 5.471], [4.871, 6.095, 6.345], [10.053, 4.172, 6.767], [0.729, 2.543, 10.165], [4.516, 7.488, 4.062], [3.365, 1.359, 0.001], [10.252, 4.719, 11.08], [9.515, 2.486, 3.727], [3.227, 0.434, 5.99], [8.777, 9.308, 7.314], [5.908, 11.271, 4.654], [0.002, 1.311, 5.753], [3.263, 7.269, 8.355], [1.298, 4.763, 5.498], [10.571, 2.206, 0.877], [10.282, 10.391, 5.11], [8.65, 1.846, 10.851], [9.425, 7.028, 0.887], [0.203, 6.587, 7.23], [0.495, 7.021, 0.07], [3.723, 4.595, 8.577], [3.328, 3.984, 3.742], [6.065, 7.454, 8.867], [8.848, 6.33, 7.75], [4.341, 1.665, 2.869], [0.773, 4.467, 1.622], [2.494, 8.807, 3.08], [9.811, 4.82, 2.469], [7.544, 2.635, 7.09], [4.83, 10.971, 9.476], [3.562, 6.456, 1.722], [4.869, 10.138, 2.566], [3.338, 8.74, 0.228], [0.118, 9.095, 7.428], [9.985, 1.927, 8.722], [7.311, 7.514, 3.612], [5.979, 0.563, 0.701], [8.685, 3.917, 9.207], [7.251, 5.919, 0.944], [1.419, 8.56, 9.605], [1.083, 4.935, 8.989], [1.465, 3.043, 7.451], [7.692, 11.253, 2.653], [2.762, 4.135, 10.955], [4.022, 9.615, 7.402], [8.354, 0.682, 5.475], [2.214, 8.314, 5.892], [5.025, 3.858, 1.541], [5.665, 0.5, 7.099], [6.27, 8.429, 5.883], [9.821, 7.765, 5.36], [5.768, 7.726, 1.553], [7.398, 5.36, 5.637], [0.889, 2.483, 3.289], [9.921, 7.811, 9.556], [7.967, 0.14, 8.692], [10.548, 10.495, 10.001], [1.948, 10.764, 8.148], [6.134, 2.255, 9.764], [6.671, 2.096, 3.664], [3.476, 1.778, 8.806], [7.776, 9.124, 0.311], [4.972, 5.86, 10.741], [5.797, 5.231, 3.513], [0.349, 6.881, 2.895], [11.087, 9.466, 0.901], [10.697, 0.139, 2.846], [9.083, 9.014, 2.65], [6.573, 4.972, 8.236]], "Ta": [[3.628, 0.148, 7.793], [10.133, 0.817, 4.532], [5.918, 0.382, 2.677], [2.151, 8.754, 7.719], [0.394, 4.728, 7.141], [4.954, 6.023, 8.201], [5.37, 5.722, 1.099], [10.733, 3.171, 2.476], [8.153, 4.618, 7.153], [11.006, 5.988, 1.421], [10.05, 7.829, 7.153], [3.963, 8.478, 1.868], [5.162, 3.427, 3.568], [4.955, 1.03, 10.616], [6.114, 6.742, 4.868], [10.306, 2.947, 10.427], [2.305, 3.402, 9.282], [7.88, 7.881, 1.656], [6.529, 1.453, 5.719], [7.922, 1.937, 9.048], [11.191, 8.796, 10.526]]}}, "structure_relaxed_by_dft": {"cubic_cell_side_angstrom": 11.323, "positions_angstrom": {"La": [[9.249, 11.013, 0.853], [2.363, 6.258, 4.003], [8.167, 6.067, 10.028], [2.195, 2.46, 5.292], [2.489, 2.805, 1.516], [10.4, 11.161, 7.727], [2.578, 6.496, 10.482], [0.022, 9.161, 3.305], [6.512, 9.471, 8.24], [4.035, 9.575, 4.914], [8.04, 9.52, 4.721]], "O": [[5.09, 2.8, 5.413], [4.816, 6.0, 6.247], [10.009, 4.141, 6.677], [0.746, 2.482, 10.2], [4.48, 7.441, 3.959], [3.271, 1.257, 0.054], [10.154, 4.717, 11.036], [9.36, 2.514, 3.79], [3.196, 0.416, 5.934], [8.685, 9.248, 7.247], [5.868, 11.166, 4.607], [0.058, 1.311, 5.799], [3.245, 7.179, 8.253], [1.375, 4.779, 5.53], [10.462, 2.199, 0.933], [10.215, 10.357, 5.118], [8.553, 1.887, 10.807], [9.372, 7.064, 0.771], [0.235, 6.574, 7.276], [0.539, 6.933, 0.067], [3.688, 4.525, 8.532], [3.277, 3.95, 3.666], [6.071, 7.349, 8.785], [8.745, 6.288, 7.612], [4.274, 1.621, 2.86], [0.731, 4.44, 1.699], [2.472, 8.773, 3.005], [9.639, 4.853, 2.466], [7.494, 2.6, 7.025], [4.786, 10.85, 9.435], [3.547, 6.396, 1.623], [4.854, 10.05, 2.503], [3.373, 8.698, 0.127], [0.104, 9.055, 7.338], [9.919, 1.929, 8.693], [7.261, 7.475, 3.548], [5.954, 0.592, 0.672], [8.634, 3.908, 9.117], [7.249, 5.86, 0.959], [1.377, 8.463, 9.512], [1.071, 4.878, 9.008], [1.465, 3.009, 7.451], [7.664, 11.175, 2.64], [2.777, 4.085, 10.944], [3.983, 9.501, 7.339], [8.306, 0.69, 5.436], [2.153, 8.245, 5.788], [5.017, 3.743, 1.479], [5.62, 0.457, 7.059], [6.212, 8.354, 5.823], [9.785, 7.731, 5.273], [5.743, 7.658, 1.478], [7.335, 5.263, 5.488], [0.776, 2.469, 3.387], [9.795, 7.733, 9.447], [7.904, 0.156, 8.674], [10.453, 10.382, 9.958], [1.92, 10.658, 8.089], [6.059, 2.289, 9.698], [6.624, 2.08, 3.61], [3.482, 1.731, 8.802], [7.688, 9.107, 0.252], [5.035, 5.749, 10.609], [5.719, 5.216, 3.382], [0.316, 6.851, 2.877], [11.051, 9.374, 0.932], [10.672, 0.164, 2.841], [9.028, 8.973, 2.597], [6.526, 4.879, 8.106]], "Ta": [[3.616, 0.105, 7.738], [10.125, 0.867, 4.519], [5.883, 0.38, 2.618], [2.093, 8.655, 7.641], [0.421, 4.708, 7.142], [4.914, 5.934, 8.12], [5.364, 5.622, 1.091], [10.559, 3.201, 2.518], [8.11, 4.565, 7.02], [10.872, 5.958, 1.398], [9.958, 7.783, 7.082], [3.945, 8.42, 1.794], [5.125, 3.39, 3.491], [4.864, 1.04, 10.525], [6.065, 6.696, 4.802], [10.204, 2.941, 10.383], [2.284, 3.324, 9.286], [7.814, 7.85, 1.603], [6.479, 1.428, 5.666], [7.824, 1.965, 8.991], [11.077, 8.665, 10.48]]}}, "run_times": ["melt and quench on the learned potential PET-MAD-S 1.6 (with VASP's single points, to correct its pressure), 6 runs (100 to 101 atoms): 6,439 to 9,355 s each on 4 vCPUs (AMD EPYC).", "r²SCAN+rVV10 relaxation in VASP, 6 runs (100 to 101 atoms): 760 to 5,413 s each on 16 vCPUs (AMD EPYC, Intel Xeon).", "r²SCAN response to a field in VASP, 4 runs (100 atoms): 2,301 to 4,001 s each on 16 vCPUs (AMD EPYC).", "r²SCAN+rVV10 force constants in VASP, 4 runs (100 atoms): 1,024 to 2,137 s each on 16 vCPUs (AMD EPYC).", "r²SCAN+rVV10 elastic constants in VASP, 6 runs (100 to 101 atoms): 1,182 to 2,863 s each on 16 vCPUs (AMD EPYC, Intel Xeon).", "HSE06 levels in VASP, 4 runs (100 atoms): 343 to 599 s each on 16 vCPUs (AMD EPYC, Intel Xeon).", "r²SCAN optical spectrum in VASP, 4 runs (100 atoms): 836 to 1,903 s each on 16 vCPUs (AMD EPYC, Intel Xeon)."]}